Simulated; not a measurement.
{"formula": "Hf2Hg", "space_group": "I4/mmm", "property": "surface energy and work function", "of": {"face": "(1 0 3)", "termination": "Hf2Hg, with Hf2Hg at 2.52 Å beneath it as cut"}, "method": {"name": "r²SCAN on a slab", "program": "dft", "known_error": "In our r²SCAN tests, work functions were 0.2 eV too low on average and up to 0.7 (37 faces of 16 crystals), and five elements' mean surface energies within 21% of measurement; compounds' are untested."}, "notes": ["The surface stress is rough: in our test on one face of a metal, it went from 0.8 to 1.9 N/m with the mesh and the thickness.", "The cut breaks 15.6 Hf–Hf (3.07 to 3.34 Å), 15.6 Hf–Hg (3.04 Å) and 3.9 Hg–Hg (3.34 Å) bonds per nm², for the two new faces together.", "The slab is bare and stoichiometric. A learned potential (PET-OMat) chose its cut and starting positions, from which r²SCAN relaxed it. A reconstruction may have been missed, and no other thickness was tried.", "The values leave out spin–orbit coupling."], "structure": {"cell": {"a": 3.343, "c": 11.549}, "sites": [["Hf", "4e", 0, 0, 0.3347], ["Hg", "2a", 0, 0, 0]], "relaxed_in": "r²SCAN", "starting_structure": "a calculated one from the Materials Project", "slab": {"atoms": 18, "thickness_A": 15.1, "surface_cell": {"a": 3.34, "b": 7.83, "gamma": 102.3}}}, "values": {"surface_energy_J_per_m2": 1.67, "work_function_eV": 4.34, "tensile_surface_stress_averaged_over_directions_N_per_m": 2.4, "outer_atoms_move_out_from_slab_middle_A": {"Hf": -0.08, "Hg": 0.14}}, "ground_state": {"method": "r²SCAN", "program": "dft", "energy_above_hull_meV_per_atom": 0, "magnetic_order": "none"}, "run_times": {"this_property": ["The learned potential PET-OMat, first guess at the structure, which DFT may not use (3 atoms): 10 s on 4 vCPUs (AMD EPYC).", "The learned potential PET-OMat, screening and relaxations of candidate slabs, 3 runs (at most 112 atoms): from 26 s (1 face) to 1.7 min (13 faces) on 16 vCPUs (AMD EPYC), summing to 2.7 min.", "r²SCAN relaxation in a fixed cell, 2 runs (cell with vacuum, 4 steps): 32 s (9 atoms, 121 k-points) and 64 s (18 atoms, 64 k-points) on 4 vCPUs (AMD EPYC 9R45).", "r²SCAN relaxation in a fixed cell, 3 runs (cell with vacuum): from 46 s (18 atoms, 55 k-points, 5 steps) to 78 s (30 atoms, 33 k-points, 7 steps) on 16 vCPUs (AMD EPYC), summing to 3.0 min.", "r²SCAN single point, 8 runs: from 51 s (9 atoms, 289 k-points, cell with vacuum) to 13 min (18 atoms, 119 k-points, cell with vacuum) on 4 vCPUs, summing to 23 min.", "r²SCAN single point, 2 runs (cell with vacuum): 42 s (15 atoms, 153 k-points) and 89 s (30 atoms, 85 k-points) on 16 vCPUs (AMD EPYC).", "Together these used 3.8 vCPU-hours.", "These runs were for 5 cuts of its faces together."]}}